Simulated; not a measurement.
{"subject": "A step of wet etching: the Si–O bond of SiF₃–OSiH₃, attacked in water by F⁻, with 2 further water molecules", "context": "The cluster is a free molecule that stands for one site of SiO₂, with no lattice to hold it. The etchant is met in ammonium fluoride and buffered HF. Clusters and etchants are crossed systematically, so this needn't be a workable etch, and one step's rate isn't a film's etch rate.", "cluster_smiles": "F[Si:1](F)(F)[O:2][SiH3]", "etchant_smiles": "[F-:3]", "numbered_atoms": "1 is the centre, 2 leaves it, and 3 or an atom like it attacks. Protons on N, O, S and halogens are free to move, so the names are of the starting forms.", "total_charge": -1, "method": {"search": "A learned potential (OrbMol-v2), with a correction for the solvent that we fitted to DFT, searched at random for the complexes, intermediates and saddles, with protons passing directly or by way of the other molecules. It kept only paths on which the named etchant breaks the named bond, though a water may bind the centre too, and which leave the cluster's other bonds whole. So an attack by another of the molecules, on another bond or on a capping group may be faster. Most of that search ran on a quicker network that we taught to copy the potential, which then refined the lowest. All structures are closed shells, so no path by way of radicals, or of the solid's own electrons and holes, was searched.", "structures_and_vibrations": "B3LYP-D4 in PySCF, in a C-PCM continuum of water with SMD's radii (but at least 2 Å for metals), then converged the lowest candidates, followed each saddle downhill to both its ends by relaxations in short steps, and gave the vibrations, by differences of its forces. Its basis is def2-SVP on H to F, and def2-TZVP on heavier atoms without the main groups' f functions, with diffuse functions on N, chalcogens and halogens. Every structure, vibration and energy here is from DFT or beyond. ", "energies": "Final energies are single points by PySCF, in the def2-TZVPD basis with density fitting, in SMD's continuum of water at 25 °C, with SMD18's radii for Br and I and at least 2 Å for each metal. Elements past Kr have def2's scalar-relativistic core potentials, and there is no other relativity, no spin–orbit coupling and no counterpoise correction. The second continuum is C-PCM, with 1.2 times the van der Waals radii (1.32 Å for H, and at least 2.4 Å for metals) and no surface tensions. The values in a vacuum are on the same structures. There most ions with two or more negative charges don't bind their last electrons, which only the basis holds in. CCSD(T) is a composite estimate of its basis limit in a vacuum, with ωB97M-V's solvation energy added: Hartree–Fock in quadruple zeta, MP2's correlation extrapolated from triple and quadruple zeta (both by PySCF), and Psi4's DLPNO-CCSD(T) less its local MP2 in triple zeta, with its normal cut-offs, but for a tight one on pairs and looser ones on triples. The bases are jun-cc-pV(n+d)Z for H, B to F and Al to Cl, cc-pwCVnZ for the d block, and aug-cc-pwCVnZ less its highest diffuse shell for the heavier p block, with core potentials from Cu on. The d block's outer cores and the heavier p block's d shells are correlated, and other cores are frozen. On 14 small reactions of ours, the local approximation was 0.014 eV (0.6% of their mean size) from canonical CCSD(T) on average, and at most 0.04 eV (3%), and bound every complex a little too weakly.", "charges_and_bond_orders": "Charges, Wiberg's bond orders (both in intrinsic atomic orbitals) and frontier levels are ωB97M-V's in SMD. Atoms are numbered by their lines in that point's own structure, and angles are in degrees.", "free_energies": "A free energy adds to each method's energy the zero-point and thermal terms of a rigid rotor and harmonic oscillator, with Grimme's free-rotor entropy for soft modes, at 1 mol/L. Each state is the lowest arrangement that was found for it, with no symmetry number or entropy of conformers, so values are for one bond. Changes of conformer and of hydrogen bonds, the moves of protons away from an intermediate's centre or within the reactants' and products' complexes, and a metal's uptake of water are all taken to be fast.", "barriers_and_rates": "The barrier is the largest rise in free energy along the path, from the separate reactants, their complex, or any intermediate that is reached before that rise's top. B3LYP-D4, with estimated thermal terms, judges which minima off the path are so reached. But where such a minimum seemed deep enough to raise the barrier, and its way in lay within about 30 kJ/mol of that top, ωB97M-V at 25 °C settles it for all methods. Every method's barrier is along the path that is lowest by ωB97M-V, which needn't be its own lowest. Rates are Eyring's, with no tunnelling or recrossing. The continuum is that of pure water at 25 °C at every temperature, which is a rough stand-in for a hot or concentrated bath, and its own entropy is counted in the energy. Bringing molecules together costs a gas's entropy here, so a barrier from the separate reactants probably grows too fast with temperature, by roughly 15 kJ/mol in 100 K, and these rates give no reliable activation energy."}, "known_errors": "These calculations missed their check against measurements, in every method. On 31 measured rates of molecules in water, ωB97M-V's barriers are 13 kJ/mol (17%) off on average, which is over a hundredfold in rate. It orders 49 of 53 clearly different pairs of molecules' rates rightly, but its differences are about as far off as the measured ones are large. Against 19 etch rates of Si, Ge and their compounds, each taken as one site's barrier, it's 27 kJ/mol (30%) off, and orders only 16 of 21 clear pairs rightly, so it doesn't predict selectivities. Its 22 activation energies are 30 kJ/mol (51%) too low on average. No molecule tested an oxidation, fluoride's attack on Si, or any bond of Si or Ge but Si–O, and nothing tested HfO₂, ZrO₂, a low-k film or any III–V compound but AlN. For Si–O bonds, ωB97M-V's barriers are 13 kJ/mol (19%) too high on average for four methylsiloxanes with H₃O⁺ and OH⁻, but 30 (30%) too low against six etch rates of silica. In our own tests, three new searches in place of the one, with an earlier and less thorough way of following them up, moved 102 barriers by 4 kJ/mol (6%) on average, 13 of them by over 10, and by at most 26. Converging and vibrating the structures again in a triple-zeta basis on every atom moved 21 smaller cases' barriers by 1.2 kJ/mol (1.4%) on average, and by at most 4. The forces leave out the grid's response. Adding it, on a finer grid, moved 34 structures' free energies by 0.3 kJ/mol on average (0.4% of a typical barrier), and by at most 3.", "separate_reactants": {"about": "The zero of every level is the cluster alone at 1 mol/L, and the etchant together with its waters at 1 mol/L, each in the continuum.", "cluster": {"centre": "Si2", "centre's_charge": 2.16, "centre's_neighbours": [{"atoms": "Si2–O5", "group": "O(Si), which leaves", "length_ang": 1.569, "bond_order": 0.81, "charge": -1.02, "hydrogen_bonds_accepted": 0}, {"atoms": "Si2–F1", "group": "F", "length_ang": 1.585, "bond_order": 0.66, "charge": -0.57, "hydrogen_bonds_accepted": 0, "angle_from_the_leaving_atom": 112}, {"atoms": "Si2–F3", "group": "F", "length_ang": 1.586, "bond_order": 0.66, "charge": -0.57, "hydrogen_bonds_accepted": 0, "angle_from_the_leaving_atom": 112}, {"atoms": "Si2–F4", "group": "F", "length_ang": 1.586, "bond_order": 0.66, "charge": -0.57, "hydrogen_bonds_accepted": 0, "angle_from_the_leaving_atom": 112}], "highest_filled_eV": -11.712, "lowest_empty_eV": 0.612}, "etchant_with_its_waters": {"molecules": "F⁻ + 2 H₂O", "highest_filled_eV": -10.877, "imaginary_modes_counted_as_real_per_cm": ["32i"]}}, "mechanism": "associative: the centre takes a new group, and the bond breaks afterwards", "lowest_path_found": [{"point": "held point 1", "what": "No clearly lower saddle was found for this part, in which Si2–F7 forms. So B3LYP-D4 held that bond at a series of lengths, and relaxed each structure from its neighbour, starting from an arrangement that the learned potential had searched for. This is that scan's highest point.", "scan's_lengths_ang": [1.72, 1.75, 1.88, 2.04, 2.21, 2.38, 2.54, 2.7, 2.86, 3.02, 3.19, 3.35], "scan's_B3LYP-D4_energies_above_a_minimum_with_the_bond_whole_kJ_per_mol": [7.0, 6.5, 13.3, 28.5, 42.9, 51.1, 56.5, 60.4, 63.7, 66.9, 69.3, 71.7], "free_energy_at_25_C_kJ_per_mol": {"ωB97M-V": 24.2, "PBE0-D3(BJ)": 28.2, "r²SCAN-D4": 21.3, "LC-ωPBE-D3(BJ)": 29.5, "CCSD(T)": 27.3, "ωB97M-V in C-PCM": 28.9}, "energy_without_thermal_terms_by_ωB97M-V_kJ_per_mol": -28.3, "centre": "Si2", "centre's_charge": 2.13, "centre's_neighbours": [{"atoms": "Si2–O5", "group": "O(Si), which leaves", "length_ang": 1.573, "bond_order": 0.81, "charge": -1.01, "hydrogen_bonds_accepted": 0}, {"atoms": "Si2–F1", "group": "F", "length_ang": 1.586, "bond_order": 0.66, "charge": -0.56, "hydrogen_bonds_accepted": 0, "angle_from_the_leaving_atom": 114}, {"atoms": "Si2–F3", "group": "F", "length_ang": 1.587, "bond_order": 0.66, "charge": -0.56, "hydrogen_bonds_accepted": 0, "angle_from_the_leaving_atom": 114}, {"atoms": "Si2–F4", "group": "F", "length_ang": 1.588, "bond_order": 0.66, "charge": -0.57, "hydrogen_bonds_accepted": 0, "angle_from_the_leaving_atom": 110}, {"atoms": "Si2–F7", "group": "F", "length_ang": 3.345, "bond_order": 0, "charge": -0.72, "hydrogen_bonds_accepted": 2, "angle_from_the_leaving_atom": 64}]}, {"point": "intermediate 1", "what": "an adduct", "molecules": "Si₂H₃OF₄⁻ + 2 H₂O", "free_energy_at_25_C_kJ_per_mol": {"ωB97M-V": -48.1, "PBE0-D3(BJ)": -40.0, "r²SCAN-D4": -48.0, "LC-ωPBE-D3(BJ)": -39.9, "CCSD(T)": -45.8, "ωB97M-V in C-PCM": -48.4}, "energy_without_thermal_terms_by_ωB97M-V_kJ_per_mol": -110.2, "centre": "Si2", "centre's_charge": 2.05, "centre's_neighbours": [{"atoms": "Si2–O5", "group": "O(Si), which leaves", "length_ang": 1.659, "bond_order": 0.67, "charge": -1.02, "hydrogen_bonds_accepted": 1}, {"atoms": "Si2–F1", "group": "F", "length_ang": 1.635, "bond_order": 0.6, "charge": -0.6, "hydrogen_bonds_accepted": 0, "angle_from_the_leaving_atom": 121}, {"atoms": "Si2–F3", "group": "F", "length_ang": 1.634, "bond_order": 0.6, "charge": -0.6, "hydrogen_bonds_accepted": 0, "angle_from_the_leaving_atom": 120}, {"atoms": "Si2–F4", "group": "F", "length_ang": 1.696, "bond_order": 0.52, "charge": -0.63, "hydrogen_bonds_accepted": 0, "angle_from_the_leaving_atom": 92}, {"atoms": "Si2–F7", "group": "F", "length_ang": 1.701, "bond_order": 0.5, "charge": -0.61, "hydrogen_bonds_accepted": 1, "angle_from_the_leaving_atom": 91}], "imaginary_modes_counted_as_real_per_cm": ["15i"]}, {"point": "saddle 1", "what": "Between the two ends of its descents, Si2–O8 forms.", "unstable_mode_per_cm": "83i", "that_mode_mostly_changes": ["Si2–O8"], "free_energy_at_25_C_kJ_per_mol": {"ωB97M-V": -30.7, "PBE0-D3(BJ)": -18.7, "r²SCAN-D4": -30.3, "LC-ωPBE-D3(BJ)": -19.9, "CCSD(T)": -24.8, "ωB97M-V in C-PCM": -31.9}, "energy_without_thermal_terms_by_ωB97M-V_kJ_per_mol": -93.4, "centre": "Si2", "centre's_charge": 2.02, "centre's_neighbours": [{"atoms": "Si2–O5", "group": "O(Si), which leaves", "length_ang": 1.652, "bond_order": 0.67, "charge": -1.03, "hydrogen_bonds_accepted": 0}, {"atoms": "Si2–F1", "group": "F", "length_ang": 1.658, "bond_order": 0.57, "charge": -0.62, "hydrogen_bonds_accepted": 0, "angle_from_the_leaving_atom": 106}, {"atoms": "Si2–F3", "group": "F", "length_ang": 1.709, "bond_order": 0.5, "charge": -0.61, "hydrogen_bonds_accepted": 1, "angle_from_the_leaving_atom": 98}, {"atoms": "Si2–F4", "group": "F", "length_ang": 1.672, "bond_order": 0.55, "charge": -0.63, "hydrogen_bonds_accepted": 0, "angle_from_the_leaving_atom": 98}, {"atoms": "Si2–F7", "group": "F", "length_ang": 1.657, "bond_order": 0.57, "charge": -0.62, "hydrogen_bonds_accepted": 0, "angle_from_the_leaving_atom": 106}, {"atoms": "Si2–O8", "group": "OH₂", "length_ang": 2.86, "bond_order": 0.08, "charge": -0.8, "hydrogen_bonds_accepted": 0, "angle_from_the_leaving_atom": 179}], "other_imaginary_modes_counted_as_real_per_cm": ["19i"]}, {"point": "intermediate 2", "what": "an adduct", "molecules": "Si₂H₅O₂F₄⁻ + H₂O", "free_energy_at_25_C_kJ_per_mol": {"ωB97M-V": -36.9, "PBE0-D3(BJ)": -23.0, "r²SCAN-D4": -37.6, "LC-ωPBE-D3(BJ)": -28.0, "CCSD(T)": -26.7, "ωB97M-V in C-PCM": -38.4}, "energy_without_thermal_terms_by_ωB97M-V_kJ_per_mol": -112.9, "centre": "Si2", "centre's_charge": 1.98, "centre's_neighbours": [{"atoms": "Si2–O5", "group": "O(Si), which leaves", "length_ang": 1.739, "bond_order": 0.56, "charge": -1.03, "hydrogen_bonds_accepted": 1}, {"atoms": "Si2–F1", "group": "F", "length_ang": 1.69, "bond_order": 0.51, "charge": -0.65, "hydrogen_bonds_accepted": 0, "angle_from_the_leaving_atom": 90}, {"atoms": "Si2–F3", "group": "F", "length_ang": 1.678, "bond_order": 0.53, "charge": -0.64, "hydrogen_bonds_accepted": 0, "angle_from_the_leaving_atom": 96}, {"atoms": "Si2–F4", "group": "F", "length_ang": 1.699, "bond_order": 0.5, "charge": -0.64, "hydrogen_bonds_accepted": 0, "angle_from_the_leaving_atom": 91}, {"atoms": "Si2–F7", "group": "F", "length_ang": 1.695, "bond_order": 0.52, "charge": -0.65, "hydrogen_bonds_accepted": 0, "angle_from_the_leaving_atom": 171}, {"atoms": "Si2–O8", "group": "OH₂", "length_ang": 1.98, "bond_order": 0.34, "charge": -0.69, "hydrogen_bonds_accepted": 0, "angle_from_the_leaving_atom": 86}]}, {"point": "saddle 2", "what": "Between the two ends of its descents, H13 moves from O9 to O5 and H16 moves from O8 to O9.", "unstable_mode_per_cm": "547i", "that_mode_mostly_changes": ["O5–H13", "O9–H13", "O8–H16"], "free_energy_at_25_C_kJ_per_mol": {"ωB97M-V": 0.8, "PBE0-D3(BJ)": 6.6, "r²SCAN-D4": -11.1, "LC-ωPBE-D3(BJ)": 3.9, "CCSD(T)": 16.4, "ωB97M-V in C-PCM": 0.2}, "energy_without_thermal_terms_by_ωB97M-V_kJ_per_mol": -68.1, "centre": "Si2", "centre's_charge": 1.96, "centre's_neighbours": [{"atoms": "Si2–O5", "group": "O(Si), which leaves", "length_ang": 1.85, "bond_order": 0.44, "charge": -0.95, "hydrogen_bonds_accepted": 1}, {"atoms": "Si2–F1", "group": "F", "length_ang": 1.699, "bond_order": 0.52, "charge": -0.65, "hydrogen_bonds_accepted": 0, "angle_from_the_leaving_atom": 178}, {"atoms": "Si2–F3", "group": "F", "length_ang": 1.709, "bond_order": 0.5, "charge": -0.63, "hydrogen_bonds_accepted": 0, "angle_from_the_leaving_atom": 87}, {"atoms": "Si2–F4", "group": "F", "length_ang": 1.697, "bond_order": 0.5, "charge": -0.66, "hydrogen_bonds_accepted": 0, "angle_from_the_leaving_atom": 89}, {"atoms": "Si2–F7", "group": "F", "length_ang": 1.705, "bond_order": 0.5, "charge": -0.66, "hydrogen_bonds_accepted": 0, "angle_from_the_leaving_atom": 90}, {"atoms": "Si2–O8", "group": "OH", "length_ang": 1.792, "bond_order": 0.52, "charge": -0.86, "hydrogen_bonds_accepted": 1, "angle_from_the_leaving_atom": 90}], "other_changing_bonds": [{"atoms": "O5–H13", "length_ang": 1.303, "bond_order": 0.33}, {"atoms": "O8–H16", "length_ang": 1.44, "bond_order": 0.24}, {"atoms": "O9–H13", "length_ang": 1.131, "bond_order": 0.5}, {"atoms": "O9–H16", "length_ang": 1.065, "bond_order": 0.59}]}, {"point": "intermediate 3", "what": "an adduct", "molecules": "Si₂H₅O₂F₄⁻ + H₂O", "free_energy_at_25_C_kJ_per_mol": {"ωB97M-V": -17.3, "PBE0-D3(BJ)": -4.8, "r²SCAN-D4": -18.2, "LC-ωPBE-D3(BJ)": -9.1, "CCSD(T)": -5.8, "ωB97M-V in C-PCM": -20.1}, "energy_without_thermal_terms_by_ωB97M-V_kJ_per_mol": -91.7, "centre": "Si2", "centre's_charge": 1.98, "centre's_neighbours": [{"atoms": "Si2–O5", "group": "OH(Si), which leaves", "length_ang": 1.994, "bond_order": 0.32, "charge": -0.83, "hydrogen_bonds_accepted": 0}, {"atoms": "Si2–F1", "group": "F", "length_ang": 1.68, "bond_order": 0.53, "charge": -0.64, "hydrogen_bonds_accepted": 0, "angle_from_the_leaving_atom": 175}, {"atoms": "Si2–F3", "group": "F", "length_ang": 1.701, "bond_order": 0.5, "charge": -0.63, "hydrogen_bonds_accepted": 0, "angle_from_the_leaving_atom": 82}, {"atoms": "Si2–F4", "group": "F", "length_ang": 1.687, "bond_order": 0.51, "charge": -0.65, "hydrogen_bonds_accepted": 0, "angle_from_the_leaving_atom": 87}, {"atoms": "Si2–F7", "group": "F", "length_ang": 1.698, "bond_order": 0.51, "charge": -0.65, "hydrogen_bonds_accepted": 0, "angle_from_the_leaving_atom": 87}, {"atoms": "Si2–O8", "group": "OH", "length_ang": 1.737, "bond_order": 0.59, "charge": -0.91, "hydrogen_bonds_accepted": 1, "angle_from_the_leaving_atom": 88}]}, {"point": "saddle 3", "what": "Between the two ends of its descents, Si2–O5 breaks.", "unstable_mode_per_cm": "61i", "that_mode_mostly_changes": ["Si2–O5"], "free_energy_at_25_C_kJ_per_mol": {"ωB97M-V": -16.6, "PBE0-D3(BJ)": -5.3, "r²SCAN-D4": -18.1, "LC-ωPBE-D3(BJ)": -6.1, "CCSD(T)": -8.2, "ωB97M-V in C-PCM": -20.0}, "energy_without_thermal_terms_by_ωB97M-V_kJ_per_mol": -86.8, "centre": "Si2", "centre's_charge": 2.02, "centre's_neighbours": [{"atoms": "Si2–O5", "group": "OH(Si), which leaves", "length_ang": 2.681, "bond_order": 0.09, "charge": -0.9, "hydrogen_bonds_accepted": 0}, {"atoms": "Si2–F1", "group": "F", "length_ang": 1.64, "bond_order": 0.57, "charge": -0.62, "hydrogen_bonds_accepted": 0, "angle_from_the_leaving_atom": 176}, {"atoms": "Si2–F3", "group": "F", "length_ang": 1.685, "bond_order": 0.53, "charge": -0.64, "hydrogen_bonds_accepted": 0, "angle_from_the_leaving_atom": 84}, {"atoms": "Si2–F4", "group": "F", "length_ang": 1.665, "bond_order": 0.56, "charge": -0.61, "hydrogen_bonds_accepted": 0, "angle_from_the_leaving_atom": 75}, {"atoms": "Si2–F7", "group": "F", "length_ang": 1.674, "bond_order": 0.53, "charge": -0.64, "hydrogen_bonds_accepted": 0, "angle_from_the_leaving_atom": 83}, {"atoms": "Si2–O8", "group": "OH", "length_ang": 1.701, "bond_order": 0.65, "charge": -0.9, "hydrogen_bonds_accepted": 1, "angle_from_the_leaving_atom": 80}]}, {"point": "the products' complex", "molecules": "SiHOF₄⁻ + SiH₄O + H₂O", "free_energy_at_25_C_kJ_per_mol": {"ωB97M-V": -36.8, "PBE0-D3(BJ)": -32.1, "r²SCAN-D4": -39.7, "LC-ωPBE-D3(BJ)": -29.4, "CCSD(T)": -33.7, "ωB97M-V in C-PCM": -38.2}, "energy_without_thermal_terms_by_ωB97M-V_kJ_per_mol": -102.2, "centre": "Si2", "centre's_charge": 2.04, "centre's_neighbours": [{"atoms": "Si2–O5", "group": "OH(Si), which leaves", "length_ang": 3.94, "bond_order": 0, "charge": -0.91, "hydrogen_bonds_accepted": 1}, {"atoms": "Si2–F1", "group": "F", "length_ang": 1.64, "bond_order": 0.59, "charge": -0.61, "hydrogen_bonds_accepted": 0}, {"atoms": "Si2–F3", "group": "F", "length_ang": 1.64, "bond_order": 0.59, "charge": -0.61, "hydrogen_bonds_accepted": 0}, {"atoms": "Si2–F4", "group": "F", "length_ang": 1.688, "bond_order": 0.52, "charge": -0.65, "hydrogen_bonds_accepted": 0}, {"atoms": "Si2–F7", "group": "F", "length_ang": 1.725, "bond_order": 0.48, "charge": -0.62, "hydrogen_bonds_accepted": 1}, {"atoms": "Si2–O8", "group": "OH", "length_ang": 1.647, "bond_order": 0.75, "charge": -0.94, "hydrogen_bonds_accepted": 0}]}], "barrier": {"at_25_C_kJ_per_mol": {"ωB97M-V": 48.9, "PBE0-D3(BJ)": 46.6, "r²SCAN-D4": 36.9, "LC-ωPBE-D3(BJ)": 43.8, "CCSD(T)": 62.2, "ωB97M-V in C-PCM": 48.6}, "range_over_the_methods_kJ_per_mol": 25.3, "that_range_as_percent_of_ωB97M-V's_barrier": 52, "by_ωB97M-V_it_runs": "from intermediate 1 to saddle 2", "its_parts_by_ωB97M-V_kJ_per_mol": {"energy_in_a_vacuum": 112.9, "the_continuum": -70.8, "zero_point_energy": -5.8, "thermal_enthalpy": -8.4, "minus_T_times_entropy": 20.9}, "the_same_rise_by_the_structures'_B3LYP-D4_kJ_per_mol": 44.2}, "rates": [{"celsius": 25, "barrier_by_ωB97M-V_kJ_per_mol": 48.9, "log10_of_the_rate_per_second_with_1_mol_per_L_of_etchant": {"ωB97M-V": 4.2, "PBE0-D3(BJ)": 4.6, "r²SCAN-D4": 6.3, "LC-ωPBE-D3(BJ)": 5.1, "CCSD(T)": 1.9, "ωB97M-V in C-PCM": 4.3}}, {"celsius": 80, "barrier_by_ωB97M-V_kJ_per_mol": 52.1, "log10_of_the_rate_per_second_with_1_mol_per_L_of_etchant": {"ωB97M-V": 5.2, "PBE0-D3(BJ)": 5.5, "r²SCAN-D4": 6.9, "LC-ωPBE-D3(BJ)": 5.9, "CCSD(T)": 3.2, "ωB97M-V in C-PCM": 5.2}}], "other_minima": [{"point": "intermediate 4", "what": "an adduct", "molecules": "Si₂H₄O₂F₃⁻ + HF + H₂O", "free_energy_at_25_C_kJ_per_mol": {"ωB97M-V": -27.7, "PBE0-D3(BJ)": -23.7, "r²SCAN-D4": -29.2, "LC-ωPBE-D3(BJ)": -24.8, "CCSD(T)": -22.3, "ωB97M-V in C-PCM": -34.3}, "energy_without_thermal_terms_by_ωB97M-V_kJ_per_mol": -86.4, "centre": "Si2", "centre's_charge": 2.0, "centre's_neighbours": [{"atoms": "Si2–O5", "group": "O(Si), which leaves", "length_ang": 1.661, "bond_order": 0.68, "charge": -1.03, "hydrogen_bonds_accepted": 0}, {"atoms": "Si2–F1", "group": "F", "length_ang": 1.644, "bond_order": 0.59, "charge": -0.61, "hydrogen_bonds_accepted": 0, "angle_from_the_leaving_atom": 118}, {"atoms": "Si2–F3", "group": "F", "length_ang": 1.719, "bond_order": 0.49, "charge": -0.65, "hydrogen_bonds_accepted": 0, "angle_from_the_leaving_atom": 91}, {"atoms": "Si2–F4", "group": "F", "length_ang": 1.692, "bond_order": 0.51, "charge": -0.65, "hydrogen_bonds_accepted": 0, "angle_from_the_leaving_atom": 91}, {"atoms": "Si2–O8", "group": "OH", "length_ang": 1.676, "bond_order": 0.67, "charge": -0.85, "hydrogen_bonds_accepted": 1, "angle_from_the_leaving_atom": 122}]}], "ways_into_side_wells": [{"from": "the reactants' complex", "to": "intermediate 4", "point": "held point 2", "what": "No lower saddle was found for this part, in which Si2–O8 forms and H14 moves from O8 to F7. In its place this is the structure relaxed with Si2–O8 held apart, from which DFT falls to the bonded side when it's let go.", "force_left_on_that_bond_eV_per_ang": 0.03, "free_energy_at_25_C_kJ_per_mol": {"ωB97M-V": 29.0, "PBE0-D3(BJ)": 33.6, "r²SCAN-D4": 26.0, "LC-ωPBE-D3(BJ)": 33.6, "CCSD(T)": 33.2, "ωB97M-V in C-PCM": 32.9}, "energy_without_thermal_terms_by_ωB97M-V_kJ_per_mol": -24.3, "centre": "Si2", "centre's_charge": 2.13, "centre's_neighbours": [{"atoms": "Si2–O5", "group": "O(Si), which leaves", "length_ang": 1.568, "bond_order": 0.81, "charge": -1.01, "hydrogen_bonds_accepted": 0}, {"atoms": "Si2–F1", "group": "F", "length_ang": 1.588, "bond_order": 0.66, "charge": -0.57, "hydrogen_bonds_accepted": 0, "angle_from_the_leaving_atom": 113}, {"atoms": "Si2–F3", "group": "F", "length_ang": 1.591, "bond_order": 0.65, "charge": -0.57, "hydrogen_bonds_accepted": 0, "angle_from_the_leaving_atom": 110}, {"atoms": "Si2–F4", "group": "F", "length_ang": 1.584, "bond_order": 0.66, "charge": -0.57, "hydrogen_bonds_accepted": 0, "angle_from_the_leaving_atom": 115}, {"atoms": "Si2–O8", "group": "OH₂", "length_ang": 3.369, "bond_order": 0, "charge": -0.87, "hydrogen_bonds_accepted": 0, "angle_from_the_leaving_atom": 77}], "other_imaginary_modes_counted_as_real_per_cm": ["20i"]}, {"from": "intermediate 2", "to": "intermediate 4", "point": "saddle 4", "what": "Between the two ends of its descents, Si2–F7 breaks, H13 moves from O8 to F7 and H14 moves from O9 to O8.", "unstable_mode_per_cm": "318i", "that_mode_mostly_changes": ["F7–H13", "O8–H13", "O9–H14", "Si2–F7"], "free_energy_at_25_C_kJ_per_mol": {"ωB97M-V": 21.4, "PBE0-D3(BJ)": 29.6, "r²SCAN-D4": 11.7, "LC-ωPBE-D3(BJ)": 27.4, "CCSD(T)": 38.6, "ωB97M-V in C-PCM": 22.0}, "energy_without_thermal_terms_by_ωB97M-V_kJ_per_mol": -44.3, "centre": "Si2", "centre's_charge": 1.96, "centre's_neighbours": [{"atoms": "Si2–O5", "group": "O(Si), which leaves", "length_ang": 1.699, "bond_order": 0.6, "charge": -1.04, "hydrogen_bonds_accepted": 0}, {"atoms": "Si2–F1", "group": "F", "length_ang": 1.697, "bond_order": 0.51, "charge": -0.64, "hydrogen_bonds_accepted": 0, "angle_from_the_leaving_atom": 96}, {"atoms": "Si2–F3", "group": "F", "length_ang": 1.678, "bond_order": 0.52, "charge": -0.64, "hydrogen_bonds_accepted": 0, "angle_from_the_leaving_atom": 96}, {"atoms": "Si2–F4", "group": "F", "length_ang": 1.685, "bond_order": 0.53, "charge": -0.64, "hydrogen_bonds_accepted": 0, "angle_from_the_leaving_atom": 96}, {"atoms": "Si2–F7", "group": "F", "length_ang": 2.116, "bond_order": 0.25, "charge": -0.56, "hydrogen_bonds_accepted": 1, "angle_from_the_leaving_atom": 177}, {"atoms": "Si2–O9", "group": "OH", "length_ang": 1.76, "bond_order": 0.56, "charge": -0.88, "hydrogen_bonds_accepted": 1, "angle_from_the_leaving_atom": 98}], "other_changing_bonds": [{"atoms": "F7–H13", "length_ang": 1.179, "bond_order": 0.37}, {"atoms": "O8–H13", "length_ang": 1.175, "bond_order": 0.45}, {"atoms": "O8–H14", "length_ang": 1.028, "bond_order": 0.65}, {"atoms": "O9–H14", "length_ang": 1.562, "bond_order": 0.17}]}], "net_reaction": {"about": "That bond's reaction with the neutral reagent, between separate molecules in the continuum with no explicit water, each at 1 mol/L but for water, which is pure. Against eight measured equilibria, ωB97M-V's net reactions are 28 kJ/mol (109%) too favourable for the four in which HF replaces a borate's OH, and 6 (47%) off on average for the rest. Against the NBS tables (Wagman et al., J. Phys. Chem. Ref. Data 11, Suppl. 2, 1982), ωB97M-V in SMD hydrates a lone HF 14 kJ/mol (43%) too weakly, and a water 4 kJ/mol (16%) too strongly, which by itself makes the side with HF too high.", "smiles": "F + F[Si](F)(F)O[SiH3] >> F[Si](F)(F)F + O[SiH3]", "free_energy_at_25_C_kJ_per_mol": {"ωB97M-V": -10.3, "PBE0-D3(BJ)": -9.0, "r²SCAN-D4": -14.7, "LC-ωPBE-D3(BJ)": -5.9, "CCSD(T)": -10.4, "ωB97M-V in C-PCM": -7.1}, "energy_without_thermal_terms_by_ωB97M-V_kJ_per_mol": -5.2}, "other_saddles_or_held_points": {"about": "These are the structures' own B3LYP-D4 energies, with no thermal terms, above the separate reactants. None is on the paths above.", "list": [{"between": ["intermediate 4", "intermediate 3"], "is_a_saddle": true, "energy_kJ_per_mol": -25.2, "changing_bonds_ang": ["Si–F 2.11", "F–H 1.12", "O–H 1.23"]}]}, "starts_in_the_search": 9919, "series": ["Si–OSiH₃, with OH or F on the centre, in which what changes is the number of F groups on the centre", "Si–OSiH₃, with F or OSiH₃ on the centre, in which what changes is the number of OSiH₃ groups on the centre", "SiF₃ bound to another Si through O, in which what changes is the group that leaves", "Si–OSiH₃, with F or CH₃ on the centre, in which what changes is the number of CH₃ groups on the centre", "SiF₃ bound to SiH₃ through a bridge, in which what changes is the bridge", "SiF₃–OSiH₃ with each etchant"], "structures_ang": {"the separate cluster": ["F -0.840 -1.371 2.127", "Si -1.008 -0.107 1.184", "F -0.867 1.173 2.108", "F -2.503 -0.129 0.655", "O 0.038 -0.112 0.014", "Si 1.081 0.096 -1.262", "H 1.416 1.532 -1.351", "H 0.395 -0.367 -2.486", "H 2.287 -0.714 -0.989"], "held point 1": ["F -1.297 1.490 -0.838", "Si -0.066 0.872 -1.624", "F 1.229 1.663 -1.157", "F -0.289 1.263 -3.147", "O 0.061 -0.688 -1.474", "Si 0.508 -2.102 -0.706", "F 0.332 -0.283 1.490", "O 1.198 2.067 2.006", "O -2.220 -0.266 1.663", "H 0.606 -3.087 -1.812", "H 1.836 -1.963 -0.082", "H -0.547 -2.545 0.221", "H 0.866 1.143 1.786", "H 1.512 2.422 1.161", "H -1.217 -0.273 1.587", "H -2.513 0.289 0.926"], "intermediate 1": ["F -0.644 1.648 2.364", "Si -0.932 0.712 1.055", "F -2.161 1.099 0.049", "F -1.999 -0.224 1.983", "O 0.027 -0.600 0.722", "Si -0.019 -2.174 1.255", "F 0.089 1.729 0.149", "O 1.532 -0.568 -1.755", "O 0.442 1.940 -2.569", "H 0.091 -2.235 2.730", "H -1.257 -2.852 0.808", "H 1.154 -2.842 0.644", "H 1.247 0.263 -2.188", "H 1.075 -0.537 -0.892", "H 1.094 2.634 -2.746", "H 0.261 2.006 -1.609"], "saddle 1": ["F -0.992 -0.167 1.514", "Si -0.831 -0.457 -0.110", "F 0.739 0.208 0.016", "F -2.487 -0.669 -0.193", "O -0.384 -2.041 -0.248", "Si 1.016 -2.893 -0.338", "F -0.869 0.143 -1.655", "O -1.636 2.276 0.136", "O 1.096 2.929 -0.029", "H 0.661 -4.321 -0.518", "H 1.812 -2.745 0.907", "H 1.840 -2.448 -1.490", "H 1.492 3.257 0.793", "H -0.736 2.668 0.124", "H 1.178 1.955 0.023", "H -1.898 2.305 1.068"], "intermediate 2": ["F 2.007 0.561 0.562", "Si 1.166 -0.291 -0.632", "F 1.765 0.670 -1.870", "F 0.284 -1.268 -1.707", "O -0.247 0.675 -0.325", "Si -1.610 0.835 -1.221", "F 2.449 -1.395 -0.727", "O 0.515 -1.475 0.816", "O -0.720 0.328 2.347", "H -1.319 1.123 -2.649", "H -2.370 1.982 -0.660", "H -2.483 -0.366 -1.149", "H 1.225 -2.008 1.212", "H 0.089 -0.958 1.556", "H -0.597 0.776 1.478", "H -0.155 0.811 2.969"], "saddle 2": ["F -2.954 -0.132 0.625", "Si -1.272 -0.078 0.395", "F -1.014 -0.862 1.892", "F -1.298 -1.570 -0.414", "O 0.567 -0.049 0.196", "Si 1.689 -0.523 1.314", "F -1.202 1.440 1.168", "O -1.449 0.732 -1.193", "O 0.820 0.585 -2.101", "H 1.574 0.244 2.576", "H 1.618 -1.975 1.607", "H 3.015 -0.238 0.706", "H 0.907 0.235 -1.029", "H -1.724 1.654 -1.091", "H 0.953 -0.176 -2.692", "H -0.228 0.712 -1.958"], "intermediate 3": ["F -3.038 -0.185 0.691", "Si -1.387 -0.061 0.406", "F -0.993 -0.869 1.850", "F -1.320 -1.527 -0.428", "O 0.596 0.008 0.211", "Si 1.732 -0.510 1.340", "F -1.272 1.417 1.232", "O -1.507 0.763 -1.118", "O 0.870 0.556 -2.316", "H 1.548 0.243 2.596", "H 1.632 -1.967 1.567", "H 3.049 -0.191 0.740", "H 0.887 0.181 -0.741", "H -1.651 1.712 -1.000", "H 0.959 -0.230 -2.878", "H -0.105 0.659 -2.152"], "saddle 3": ["F -1.467 2.117 2.128", "Si -0.592 1.197 1.089", "F 0.838 2.080 1.215", "F -0.887 1.993 -0.344", "O 0.771 -0.184 -0.761", "Si 0.383 0.062 -2.352", "F -1.818 0.128 0.690", "O 0.077 -0.032 2.055", "O 0.426 -2.394 0.761", "H 1.057 -0.958 -3.199", "H -1.078 -0.031 -2.595", "H 0.874 1.407 -2.722", "H 0.212 -1.653 1.382", "H 0.939 0.207 2.426", "H -0.417 -2.846 0.605", "H 0.682 -1.093 -0.378"], "the products' complex": ["F -2.338 -0.284 2.338", "Si -2.358 0.014 0.726", "F -3.217 1.319 0.227", "F -3.739 -0.944 0.573", "O 1.097 -0.476 -1.104", "Si 2.287 -1.351 -0.353", "F -1.007 1.061 0.963", "O -1.543 -0.941 -0.341", "O 0.799 2.151 -0.735", "H 1.951 -2.777 -0.567", "H 3.619 -1.053 -0.938", "H 2.329 -1.057 1.102", "H 1.115 0.519 -1.027", "H -0.613 -0.710 -0.557", "H 1.506 2.594 -0.241", "H 0.114 1.935 -0.067"], "intermediate 4": ["F -2.034 -0.123 1.778", "Si -1.095 -0.269 0.436", "F 0.279 0.064 1.414", "F -2.488 -0.530 -0.488", "O -0.515 -1.779 0.059", "Si 0.850 -2.616 0.443", "F -1.998 2.060 -2.352", "O -0.754 1.077 -0.503", "O 1.433 2.605 -0.064", "H 0.757 -3.927 -0.244", "H 0.955 -2.849 1.904", "H 2.069 -1.914 -0.029", "H 2.118 2.133 0.436", "H 0.066 1.596 -0.295", "H 1.860 2.837 -0.904", "H -1.505 1.635 -1.590"], "held point 2": ["F 1.974 -1.168 1.878", "Si 0.859 -0.049 1.725", "F 0.425 0.329 3.208", "F 1.569 1.248 1.159", "O -0.387 -0.532 0.903", "Si -1.444 -1.192 -0.196", "F 0.030 0.767 -1.774", "O 2.136 -0.599 -1.344", "O -0.927 2.731 -0.452", "H -2.218 -2.198 0.574", "H -2.369 -0.156 -0.685", "H -0.712 -1.884 -1.273", "H 1.867 -1.523 -1.437", "H 1.299 -0.067 -1.522", "H -0.557 1.940 -0.953", "H -1.546 2.355 0.190"], "saddle 4": ["F 1.377 0.794 -0.271", "Si 0.346 -0.471 0.196", "F -0.598 -1.853 0.321", "F 1.684 -1.331 0.752", "O -0.087 0.185 1.703", "Si 0.341 1.527 2.521", "F 0.962 -1.351 -1.627", "O -0.972 -1.086 -2.895", "O -0.948 0.244 -0.760", "H -0.387 1.532 3.816", "H -0.017 2.769 1.784", "H 1.800 1.570 2.810", "H 0.050 -1.335 -2.373", "H -1.249 -0.488 -2.106", "H -1.547 -1.871 -2.884", "H -0.754 1.164 -0.988"]}, "run_times": ["search by a learned potential (OrbMol-v2) plus a model of solvation, 3 runs (7 to 16 atoms): 68 to 1,306 s each on 16 vCPUs (AMD EPYC).", "convergence of saddles, with the descents to their ends, by B3LYP-D4 in C-PCM water, in PySCF, 7 runs (16 atoms): 211 to 429 s each on 8 vCPUs (AMD EPYC, Intel Xeon).", "relaxation of the lowest candidates by B3LYP-D4 in C-PCM water, in PySCF, 7 runs (16 atoms): 34 to 218 s each on 8 vCPUs (AMD EPYC, Intel Xeon).", "vibrations by B3LYP-D4 in C-PCM water, in PySCF, 12 runs (16 atoms): 190 to 265 s each on 16 vCPUs (AMD EPYC, Intel Xeon).", "def2-TZVPD single points in PySCF, in four functionals in SMD water, and in ωB97M-V also in C-PCM and a vacuum, 18 runs (2 to 16 atoms): 11 to 405 s each on 4 vCPUs (AMD EPYC, Intel Xeon).", "relaxed scan of a bond by B3LYP-D4 in C-PCM water, in PySCF (16 atoms): 249 s on 8 vCPUs (Intel Xeon).", "search by a learned potential (OrbMol-v2) plus a model of solvation, 5 runs (2 to 9 atoms): 11 to 398 s each on 4 vCPUs (AMD EPYC, Intel Xeon).", "relaxation of the lowest candidates by B3LYP-D4 in C-PCM water, in PySCF, 5 runs (2 to 9 atoms): 12 to 142 s each on 4 vCPUs (AMD EPYC, Intel Xeon).", "vibrations by B3LYP-D4 in C-PCM water, in PySCF, 5 runs (2 to 9 atoms): 7 to 130 s each on 4 vCPUs (AMD EPYC)."]}